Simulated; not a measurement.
{"formula": "Ti3Ni4Bi2Sb2", "space_group": "I-42m", "property": "piezoelectric response", "method": {"name": "r²SCAN, from the Berry phases and stresses of strained cells, the Born charges and the vibrations at Γ, at 0 K", "program": "dft", "known_error": "In our tests of r²SCAN on three crystals like wurtzite, d₃₃ was 2 to 20% from the measured one, and a soft crystal's coefficients, or those whose electrons' and atoms' parts largely cancel, can be much further off."}, "notes": ["The coefficients are the independent ones of one domain, in Voigt's notation, with x along a and y in the plane of a and b. e is for a held strain, and d for a free crystal. Both change sign in the inverted crystal.", "The values leave out spin–orbit coupling."], "caution": "The crystal's structure or ground state is in some doubt; see the notes after the results.", "values": {"largest_longitudinal_e_C_per_m2": 0.54, "largest_longitudinal_d_pC_per_N": 4.3, "largest_shear_d_pC_per_N": 7.6, "size_of_hydrostatic_d_pC_per_N": 0.0, "largest_longitudinal_g_mV_m_per_N": 17.9, "largest_thickness_coupling_k2_percent": 0.6, "largest_shear_thickness_coupling_k2_percent": 1.5, "largest_clamped_film_e31f_C_per_m2": 0.54, "largest_harvesting_figure_GPa": 1.2, "e_C_per_m2": {"e14": -0.46, "e36": -0.49}, "d_pC_per_N": {"d14": -7.6, "d36": -7.4}, "elastic_constants_GPa": {"C11": 200, "C12": 79.6, "C13": 75.6, "C33": 192, "C44": 61.0, "C66": 66.5}}, "structure": {"cell": {"a": 5.929, "c": 11.845}, "sites": [["Ti", "2a", 0, 0, 0], ["Ti", "4d", 0, 0.5, 0.25], ["Ni", "8i", 0.2351, 0.2351, 0.134], ["Bi", "4c", 0, 0.5, 0], ["Sb", "4e", 0, 0, 0.2635]], "relaxed_in": "r²SCAN", "starting_structure": "a calculated one from the Open Quantum Materials Database"}, "ground_state": {"method": "r²SCAN", "program": "dft", "energy_above_hull_meV_per_atom": 0, "magnetic_order": "none"}, "notes_on_the_results": {"notes": ["The longitudinal e is largest in size along (x, y, z) = (0.58, 0.58, 0.58), at −0.54 C/m². Of that, −0.06 comes from the electrons with the atoms held, and −0.48 from the atoms' shifts.", "A plate's most nearly longitudinal thickness vibration has a coupling k² of up to 0.6%, with the plate's normal along (x, y, z) = (0.57, 0.57, 0.59). Along it, the static permittivity with the cell held is 26.8, and the stiffness against stretching is 201 GPa. A shear thickness vibration's k² is up to 1.5%, with the normal along (x, y, z) = (0.70, 0.00, 0.71). Its motion is along (x, y, z) = (0.00, 1.00, 0.00), with an e of 0.47 C/m² in size and a stiffness at zero field of 63.7 GPa. The static permittivity along that normal is 26.9.", "In a film that its substrate holds in the plane, the transverse coefficient e₃₁,f, which is the charge on its faces for a stretch in the plane, is up to 0.54 C/m² in size, with the film's normal along (x, y, z) = (0.42, 0.42, 0.80). With that normal, e₃₁,f is +0.54 C/m² for a stretch along (x, y, z) = (0.71, −0.71, 0.00), against +0.18 for one across that. Of the +0.54, +0.06 comes from the electrons with the atoms held, and +0.48 from the atoms' shifts. The harvesting figure e₃₁,f²/ε is up to 1.2 GPa, with the normal along (x, y, z) = (0.43, 0.43, 0.80), where the film's relative permittivity is 27.1.", "In size, the largest longitudinal d is 4.3 pC/N, along (x, y, z) = (0.58, 0.58, 0.58). The largest voltage coefficient g of a plate with electrodes on its faces, which is d over the free crystal's permittivity, both along its normal, is 17.9 mV m/N, along (x, y, z) = (0.58, 0.58, 0.58). The largest shear coefficient of any cut is 7.6 pC/N in size, with the field along a, and the shear in the plane normal to the field. The crystal isn't polar, so an equal pressure on all sides gives no polarisation.", "The remaining notes are on the crystal's structure and ground state.", "Without spin–orbit coupling, a narrow gap in r²SCAN of a compound of Sb, Te, Hg or Tl can be too wide as well as too narrow."]}, "run_times": {"this_property": ["r²SCAN DFPT Γ-point phonons, permittivity and Born charges with their ground state (11 atoms, 147 k-points, further k-points of its own for the field's response): 60 s on 16 vCPUs (AMD EPYC).", "r²SCAN single point with Berry-phase polarisation (11 atoms, 8×8×8 k-mesh): 33 s on 4 vCPUs (AMD EPYC).", "r²SCAN single point with Berry-phase polarisation, 4 runs (11 atoms, 8×8×8 k-mesh): 25 to 34 s each on 16 vCPUs (AMD EPYC), summing to 1.9 min.", "Together these used 49 vCPU-minutes."]}}